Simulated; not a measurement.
{"formula": "TaSe5", "space_group": "Cmcm", "property": "electric field gradients and quadrupole couplings", "method": {"name": "r²SCAN+rVV10", "program": "dft", "known_error": "In our tests on 74 crystals, 83 quadrupole couplings of various elements lay typically 10% from the measured ones, and within 25% four times in five, though small ones can be far off."}, "notes": ["The gradients are for atoms at rest. Vzz is the tensor's principal value of largest size. A coupling is the size of eQVzz/h, for the isotope's tabulated quadrupole moment Q (Stone, IAEA, INDC(NDS)-0833, 2021). A site's number counts its element's sites in the structure's order.", "Spin–orbit coupling is left out, which can move the gradients at and beside Ta. In our tests it moved some heavy elements' by next to nothing, and Bi's in Bi₂Se₃ by over half."], "caution": "Some of these results are doubtful; see the notes after them.", "structure": {"cell": {"a": 3.525, "b": 13.476, "c": 12.545}, "sites": [["Ta", "4c", 0, 0.2001, 0.25], ["Se", "4c", 0, 0.8427, 0.25], ["Se", "8f", 0, 0.2918, 0.063], ["Se", "8f", 0, 0.4215, 0.657]], "relaxed_in": "r²SCAN+rVV10", "starting_structure": "a calculated one from the Alexandria database"}, "values": {"sites": {"Ta": {"Vzz_1e21_V_per_m2": 6.3, "asymmetry": 0.86, "Vzz_axis": "along a", "isotope": "181Ta", "quadrupole_coupling_size_MHz": 483, "highest_NQR_line_MHz": 95.1}, "Se1": {"Vzz_1e21_V_per_m2": -11.5, "asymmetry": 0.55}, "Se2": {"Vzz_1e21_V_per_m2": -31.6, "asymmetry": 0.47}, "Se3": {"Vzz_1e21_V_per_m2": 43.5, "asymmetry": 0.09}}}, "ground_state": {"method": "r²SCAN+rVV10", "program": "dft", "energy_above_hull_meV_per_atom": 74, "magnetic_order": "none"}, "notes_on_the_results": {"notes": ["At Ta, a coarser mesh of k-points changes the gradient by 9%.", "By Löwdin's projections, Ta's d orbitals hold 3.89 electrons, and dxy + dx²−y² − (dxz + dyz)/2 − dz² is +0.03, with z along the axis of Vzz. These counts move charge from anions to cations, so they compare only between sites with like neighbours, and to about 0.03 electron. A positive imbalance makes Vzz more positive, but uneven p orbitals, which aren't counted, often outweigh it.", "At Se1, Se2 and Se3, a coarser mesh of k-points may change the gradient by up to a quarter, or by 0.04 × 10²¹ V/m² where it is small.", "Where the asymmetry is near 1, Vzz's sign and axis say little."]}, "run_times": {"this_property": ["r²SCAN+rVV10 single point with electric field gradients, 2 runs (12 atoms): 16 s (324 k-points) and 20 s (648 k-points) on 16 vCPUs.", "r²SCAN+rVV10 single point (12 atoms, 324 k-points): 19 s on 16 vCPUs (AMD EPYC).", "Together these used 15 vCPU-minutes."]}}